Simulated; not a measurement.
{"formula": "Gd2B4O9", "space_group": "P-1", "property": "Mössbauer parameters", "of": {"nucleus": "155Gd"}, "method": {"name": "r²SCAN", "program": "dft", "known_error": "In our tests its isomer shifts missed 17 measured ones by 0.02 mm/s on average, of a range of 0.7."}, "notes": ["The parameters are for atoms at rest. Velocities are for the γ ray of 86.5 keV. The coupling is eQVzz, for the ground level's tabulated quadrupole moment Q of +1270 mb (Stone, IAEA, INDC(NDS)-0833, 2021). A site's number counts its element's sites in the structure's order.", "The isomer shift is against a source in SmPd₃, from the density at the nucleus by a straight line that is fitted to the measured shifts of 17 sites. Thirteen of those sites are in closely related silicides, and none is in an oxide. In our tests on three metals, Vzz was 0.4 to 1.6 times the measured one.", "Spin–orbit coupling is left out, which can move the gradients at and beside Gd. In our tests it moved some heavy elements' by next to nothing, and Bi's in Bi₂Se₃ by over half.", "The gradients are those of the magnetic state, whose order, uneven filling of the orbitals or slight distortion can give a site a gradient or an asymmetry that the structure's symmetry forbids.", "The remaining notes are on the crystal's structure and ground state.", "The measured crystal that matches it was made under high pressure, and may be only metastable at normal pressure.", "The gap in r²SCAN is typically 20 to 30% too narrow, by our tests.", "r²SCAN can choose the wrong magnetic order, or give one to a crystal that really has none."], "caution": "The crystal's structure or ground state is in some doubt; see the notes after the results.", "values": {"sites": {"Gd1": {"isomer_shift_mm_per_s": 0.6, "quadrupole_coupling_mm_per_s": -3.89, "Vzz_1e21_V_per_m2": -8.84, "asymmetry": 0.47, "Vzz_axis": "towards a neighbouring O"}, "Gd2": {"isomer_shift_mm_per_s": 0.6, "quadrupole_coupling_mm_per_s": 5.35, "Vzz_1e21_V_per_m2": 12.2, "asymmetry": 0.71, "Vzz_axis": "at 51° to its shortest bond (to O)"}}, "mean_isomer_shift_mm_per_s": 0.6}, "structure": {"cell": {"a": 6.2, "b": 6.482, "c": 7.522, "alpha": 102.28, "beta": 97.06, "gamma": 102.55}, "sites": [["Gd", "2i", 0.0475, 0.0917, 0.2847], ["Gd", "2i", 0.3868, 0.6774, 0.3586], ["B", "2i", 0.1264, 0.3566, 0.6527], ["B", "2i", 0.1617, 0.6786, 0.9256], ["B", "2i", 0.2296, 0.3345, 0.981], ["B", "2i", 0.4949, 0.1487, 0.188], ["O", "2i", 0.0051, 0.7855, 0.0177], ["O", "2i", 0.0412, 0.5359, 0.7485], ["O", "2i", 0.0768, 0.8159, 0.4425], ["O", "2i", 0.2615, 0.2642, 0.7908], ["O", "2i", 0.2728, 0.5691, 0.0388], ["O", "2i", 0.2787, 0.4062, 0.5255], ["O", "2i", 0.3135, 0.864, 0.8805], ["O", "2i", 0.3604, 0.2818, 0.1401], ["O", "2i", 0.4337, 0.0482, 0.3226]], "relaxed_in": "r²SCAN", "starting_structure": "a measured one from the Crystallography Open Database"}, "ground_state": {"method": "r²SCAN", "program": "dft", "energy_above_hull_meV_per_atom": 0, "magnetic_order": "antiferromagnetic", "kind_of_order_is_decided_in_this_method": false}, "notes_on_the_results": {"notes": ["No hyperfine field is given, since in our tests at Eu and Gd its contact part was 3 to 8 times the whole measured field.", "The remaining notes are on the crystal's structure and ground state.", "The magnetic order is undecided, since the lowest states are too close to rank with confidence.", "The gap depends on the order: in r²SCAN and on the same k-points, another state, with a net moment of 7.0 μB per formula unit, has a gap that is 0.05 eV narrower."]}, "run_times": {"this_property": ["r²SCAN single point with electric field gradients (30 atoms, 144 k-points, spin-polarised): 2.0 min on 16 vCPUs (AMD EPYC)."]}}